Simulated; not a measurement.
{"formula": "VFeIr2", "space_group": "P4/mmm", "property": "magnetic ground state among collinear orders", "method": {"name": "r²SCAN", "program": "dft", "known_error": "On metals of V to Ni other than oxides and halides in our tests, it told rightly whether a magnet has a net moment or is an antiferromagnet in 82 of 96, made strong magnets' net moments 14% too large on average, and gave moments to 13 of 22 that have no magnetic order. Its competing phases and elements may have used any of our builds. Put on one zero, their energies agreed within 0.13 meV per atom in nine of ten, but about one magnetic run in fifty ended in another state."}, "notes": ["The moments are spins alone, and a site's is that within a sphere whose radius is about 0.4 of its atom's shortest bond.", "The values with spin–orbit coupling rest on a further run, with no atom moved and the spins started along c. All the others leave it out.", "The polarisation is averaged over about 0.1 eV.", "Moments that are too large can reverse the polarisation's sign, as they do in iron.", "r²SCAN puts the magnetic metals Cr, Fe and Co too low in energy beside many of their compounds, so one that has been made can seem unstable, most of all where that element is among its competing phases.", "In our tests r²SCAN made most magnetic metals' net moments too large, a few by over half. A weak moment can be several times too large, and even a large one may not be real."], "caution": "Some of these results are doubtful; see the notes after them.", "values": {"magnetic_order": "ferrimagnetic", "kind_of_order_is_decided_in_this_method": false, "net_moment_μB_per_formula_unit": 1.84, "magnetisation_T": 0.4, "site_moments_μB": {"V": -1.12, "Fe": 2.86, "Ir": 0.16}, "spin_polarisation_at_fermi_level_percent": 2, "with_spin_orbit": {"sizes_of_spin_moments_μB": {"V": 1.1, "Fe": 2.84, "Ir": 0.15}, "net_spin_moment_μB_per_formula_unit": 1.83}, "without_it_on_the_same_k_points": {"sizes_of_spin_moments_μB": {"V": 1.12, "Fe": 2.86, "Ir": 0.16}, "net_spin_moment_μB_per_formula_unit": 1.84}, "list_of_orders": [{"order": "the ground state's order (spins opposed in all of the Fe–V pairs at 2.72 Å, none of the V–V pairs at 3.63 Å, none of the Fe–Fe pairs at 3.63 Å and none at 3.84 Å)", "energy_meV_per_magnetic_atom": 0}, {"order": "spins opposed in all of the Fe–V pairs at 2.72 Å, half of the V–V pairs at 3.63 Å, half of the Fe–Fe pairs at 3.63 Å and none at 3.84 Å (0.9 μB on V)", "energy_meV_per_magnetic_atom": 5.0}, {"order": "spins opposed in all of the Fe–V pairs at 2.72 Å, all of the V–V pairs at 3.63 Å, all of the Fe–Fe pairs at 3.63 Å and none at 3.84 Å (0.6 μB on V)", "energy_meV_per_magnetic_atom": 5.9}]}, "structure": {"cell": {"a": 3.836, "c": 3.637}, "sites": [["V", "1a", 0, 0, 0], ["Fe", "1c", 0.5, 0.5, 0], ["Ir", "2e", 0, 0.5, 0.5]], "relaxed_in": "r²SCAN", "starting_structure": "a calculated one from the Alexandria database"}, "ground_state": {"method": "r²SCAN", "program": "dft", "energy_above_hull_meV_per_atom": 42}, "notes_on_the_results": {"notes": ["By their coarse meshes of k-points, the list's energies can be several meV off.", "The magnetic order is undecided, since the lowest states are too close to rank with confidence. One of them has opposed spins and no net moment, and the values are for another. Spins are opposed in all of the Fe–V pairs at 2.71 Å and in none of the Fe–Fe pairs at 3.64 Å.", "This is the lowest state found from 11 collinear starts. The list's distances and energies, per V or Fe atom, are from rougher runs with fewer k-points, on the structure relaxed from parallel spins. Some spins of a parallel start turned over by themselves, so there is no relaxed parallel state to compare with. The list leaves out further states, from +21 up."]}}